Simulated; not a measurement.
{"formula": "ZnSO4·7H2O", "space_group": "P2_12_12_1", "property": "relaxed structure and ground state", "method": {"name": "r²SCAN+D3", "program": "dft", "in_general": "The crystal is relaxed with density functional theory in a plane-wave PAW code, using r²SCAN+D3, with spin. That is r²SCAN, a meta-GGA functional, with the D3(BJ) correction for dispersion forces. DFT starts from a learned potential's guess (PET-MAD or PET-OMat) where that lies near the starting structure, and from the starting structure too where the guess goes far. A few collinear magnetic orders are tried wherever a moment survives, and the relaxation keeps the starting symmetry unless such an order lowers it. All this is at 0 K, for perfectly ordered crystals, without zero-point energy, spin–orbit coupling or a Hubbard U. D3 adds an attraction between pairs of atoms, whose strength goes by their elements and their numbers of neighbours. It is used with Becke–Johnson damping and without its three-body term. D4 has one, but its pair terms differ too, since they depend on charges and have other fitted numbers. In the binding between layers, chains or molecules, that difference outweighed the triples in about half of 38 crystals that we compared. For some elements the pairs' strength can change abruptly with the number of neighbours, which put steps of up to 75 meV per atom in the energies of their measured crystals as we scaled the cells. Such steps turned up with Cr, Mn, Fe, Co, Ni, Ge, Mo, Tc, Ru, Pd, In, Sn, W, Re, Tl and Pb, though seldom with some of them."}, "structure": {"cell": {"a": 6.667, "b": 11.739, "c": 11.873}, "sites": [["Zn", "4a", 0.0408, 0.0827, 0.3962], ["H", "4a", -0.0102, 0.5181, 0.3652], ["H", "4a", 0.0147, 0.8964, 0.5257], ["H", "4a", 0.0234, 0.637, 0.8861], ["H", "4a", 0.0526, 0.5679, 0.4817], ["H", "4a", 0.1039, 0.2687, 0.2794], ["H", "4a", 0.1302, 0.7666, 0.1965], ["H", "4a", 0.0896, 0.905, -0.0024], ["H", "4a", 0.2241, 0.5816, 0.9369], ["H", "4a", 0.1626, 0.7792, 0.966], ["H", "4a", 0.1982, 0.8788, 0.4456], ["H", "4a", 0.1869, 0.4209, 0.7243], ["H", "4a", 0.1976, 0.9193, 0.7235], ["H", "4a", 0.2435, 0.5443, 0.6803], ["H", "4a", 0.2529, 0.9535, 0.2471], ["S", "4a", 0.0037, 0.2228, 0.8242], ["O", "4a", 0.001, 0.2448, 0.3335], ["O", "4a", 0.0181, 0.3492, 0.8249], ["O", "4a", 0.0677, 0.5012, 0.4331], ["O", "4a", 0.0703, 0.1767, 0.9331], ["O", "4a", 0.0686, 0.9183, 0.4525], ["O", "4a", 0.1069, 0.6304, 0.9536], ["O", "4a", 0.1352, 0.1777, 0.7318], ["O", "4a", 0.2047, 0.6875, 0.6984], ["O", "4a", 0.1911, 0.0296, 0.2442], ["O", "4a", 0.1887, 0.8603, 0.9551], ["O", "4a", 0.2381, 0.5376, 0.1669]], "relaxed_in": "r²SCAN+D3", "starting_structure": "a measured one from the Crystallography Open Database", "before_relaxation": {"space_group": "P2_12_12_1", "cell": {"a": 6.772, "b": 11.728, "c": 11.973}, "sites": [["Zn", "4a", 0.0399, 0.0777, 0.3939], ["H", "4a", 0.015, 0.518, 0.374], ["H", "4a", 0.026, 0.885, 0.496], ["H", "4a", 0.038, 0.631, 0.903], ["H", "4a", 0.06, 0.568, 0.475], ["H", "4a", 0.085, 0.254, 0.271], ["H", "4a", 0.092, 0.754, 0.193], ["H", "4a", 0.122, 0.904, 0.005], ["H", "4a", 0.176, 0.585, 0.945], ["H", "4a", 0.186, 0.81, 0.965], ["H", "4a", 0.197, 0.871, 0.432], ["H", "4a", 0.21, 0.436, 0.714], ["H", "4a", 0.216, 0.912, 0.724], ["H", "4a", 0.238, 0.542, 0.695], ["H", "4a", 0.246, 0.964, 0.25], ["S", "4a", 0.0092, 0.2266, 0.817], ["O", "4a", 0.0047, 0.2392, 0.3293], ["O", "4a", 0.0171, 0.3511, 0.814], ["O", "4a", 0.0657, 0.5097, 0.4376], ["O", "4a", 0.0737, 0.1851, 0.9247], ["O", "4a", 0.0737, 0.9147, 0.4512], ["O", "4a", 0.1091, 0.627, 0.96], ["O", "4a", 0.1369, 0.1803, 0.7287], ["O", "4a", 0.1924, 0.6886, 0.7047], ["O", "4a", 0.1939, 0.0288, 0.2485], ["O", "4a", 0.2032, 0.8642, 0.964], ["O", "4a", 0.2269, 0.5318, 0.1726]]}}, "values": {"volume_Å3_per_atom": 8.6, "density_g_per_cm3": 2.06, "formation_energy_eV_per_atom": -1.196, "band_gap_eV": 5.62, "least_direct_gap_eV": 5.62, "magnetic_order": "none"}, "measured": ["The calculation began from the structure of COD 9017540 (Anderson et al., Mineralogical Magazine, 2005)."], "notes_on_the_results": {"notes": ["Relaxed ZnSO₄·7H₂O: space group P2_12_12_1, 108 atoms in the primitive cell, 8.60 Å³ per atom, 2.06 g/cm³", "Neighbours: Zn has 6 O at 2.05 to 2.16 Å [ZnO₆ octahedron, angles 86 to 97°]. H1, H2, H3, H4, H9, H11 and H12 have 1 O at 0.97 to 0.98 Å, and face 1 O at 1.75 to 1.87 Å (O–H···O 159 to 173°). H5, H6, H7, H8, H10, H13 and H14 have 1 O at 0.98 to 0.99 Å, and face 1 O at 1.68 to 1.75 Å (O–H···O 170 to 177°). S has 4 O (2 at 1.47, 1 at 1.49 and 1 at 1.50 Å). O1, O5, O6, O9, O10 and O11 have 2 H at 0.97 to 0.99 Å (104 to 109° apart) and 1 Zn at 2.05 to 2.16 Å. O2, O4, O7 and O8 have 1 S at 1.47 to 1.50 Å. O3 has 2 H at 0.98 Å (106° apart).", "The strongest bonds, judged by their lengths, form separate ZnO₆H₁₂, SO₄ and H₂O groups, and the shortest contact between those is H–O at 1.68 Å. Between atoms other than H it is O–O at 2.66 Å.", "DFT ends in this structure both from the starting structure and from a learned potential's guess.", "Formation energy: −1.196 eV per atom, from hcp Zn (space group P6_3/mmc), H₂ molecules, orthorhombic S₈ (space group Fddd) and O₂ molecules.", "Magnetism: no moments survive from a start with parallel spins.", "Band gap (r²SCAN+D3): 5.62 eV, direct, at Γ."]}, "run_times": {"this_calculation": ["The learned potential PET-MAD, first guess at the structure, which DFT may not use (108 atoms): 69 s on 4 vCPUs (Intel Xeon).", "r²SCAN+D3 single point, 2 runs (108 atoms, 12 k-points, spin-polarised): 35 to 53 s each on 16 vCPUs.", "r²SCAN+D3 relaxation, 4 runs (108 atoms): from 25 s (12 k-points, 5 steps) to 79 s (12 k-points, 8 steps) on 16 vCPUs, summing to 2.9 min.", "r²SCAN+D3 single point with band energies, 2 runs (108 atoms, 12 k-points): 25 s (bands at 4 k-points) and 1.9 min (bands at 46 k-points) on 16 vCPUs (Intel Xeon).", "s-dftd3, D3 dispersion energies at several volumes (108 atoms): 3 s on 4 vCPUs (Intel Xeon).", "Together these used 1.9 vCPU-hours."]}}